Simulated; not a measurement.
{"formula": "Ag3Au2Sn", "space_group": "Fddd", "property": "electric field gradients and quadrupole couplings", "method": {"name": "r²SCAN", "program": "dft", "known_error": "These runs use's own PAW data, which differ from the ground state's."}, "notes": ["The gradients are for atoms at rest. Vzz is the tensor's principal value of largest size. A coupling is the size of eQVzz/h, for the isotope's tabulated quadrupole moment Q (Stone, IAEA, INDC(NDS)-0833, 2021). A site's number counts its element's sites in the structure's order.", "Spin–orbit coupling is left out, which can move the gradients at and beside Au and Sn. In our tests it moved some heavy elements' by next to nothing, and Bi's in Bi₂Se₃ by over half."], "caution": "Some of these results are doubtful; see the notes after them.", "values": {"sites": {"Ag1": {"Vzz_1e21_V_per_m2": 1.84, "asymmetry": 0.94}, "Ag2": {"Vzz_1e21_V_per_m2": -2.78, "asymmetry": 0.7}, "Au": {"Vzz_1e21_V_per_m2": 3.77, "asymmetry": 0.73, "Vzz_axis": "at 31° to its shortest bond (to Sn)", "isotope": "197Au", "quadrupole_coupling_size_MHz": 49.9, "highest_NQR_line_MHz": 27.1}, "Sn": {"Vzz_1e21_V_per_m2": null}}}, "structure": {"origin_choice": 2, "cell": {"a": 5.979, "b": 8.12, "c": 18.079}, "sites": [["Ag", "8a", 0.125, 0.125, 0.125], ["Ag", "16g", 0.125, 0.125, 0.4589], ["Au", "16g", 0.125, 0.125, 0.292], ["Sn", "8b", 0.125, 0.125, 0.625]], "relaxed_in": "r²SCAN", "starting_structure": "a calculated one from the Alexandria database"}, "ground_state": {"method": "r²SCAN", "program": "dft", "energy_above_hull_meV_per_atom": 49, "magnetic_order": "none"}, "notes_on_the_results": {"notes": ["In 10²¹ V/m², Vzz comes out as −1.82 (asymmetry 0.29) at Sn. That isn't given as a value, since it changes much with the k-points.", "At Au, a coarser mesh of k-points changes the gradient by 13%.", "By Löwdin's projections in the DFT code, Au's d orbitals hold 9.76 electrons, and dxy + dx²−y² − (dxz + dyz)/2 − dz² is +0.03, with z along the axis of Vzz. These counts move charge from anions to cations, so they compare only between sites with like neighbours, and to about 0.03 electron. A positive imbalance makes Vzz more positive, but uneven p orbitals, which aren't counted, often outweigh it.", "The gradient at Au is less sure than the known error says. Those of linear gold(I) were 11 to 38% too small, and those of square-planar gold(III) up to 1.9 mm/s off, most of all where the measured one is near zero.", "At Ag1 and Ag2, a coarser mesh of k-points may change the gradient by up to a quarter, or by 0.04 × 10²¹ V/m² where it is small.", "Where the asymmetry is near 1, Vzz's sign and axis say little."]}, "run_times": {"this_property": ["r²SCAN single point with electric field gradients (12 atoms, 864 k-points): 3.2 min on 4 vCPUs (Intel Xeon).", "r²SCAN single point with electric field gradients on a coarser k-mesh as a check (12 atoms, 384 k-points): 40 s on 4 vCPUs (Intel Xeon).", "r²SCAN single point (12 atoms, 384 k-points): 39 s on 4 vCPUs (AMD EPYC).", "Together these used 18 vCPU-minutes."]}}